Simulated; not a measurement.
{"formula": "FeAl3", "space_group": "P4_2/mnm", "property": "point defect", "of": {"defect": "Ge on Al's site", "site": ["Al", "8j", 0.344, 0.344, 0.2628]}, "method": {"name": "DD-RSH-CAM supercell at one k-point, with the atoms held where r²SCAN left them after a search in PBEsol, and corrected for its size", "program": "VASP 6.6.1, with our DFT code for the band gap and the permittivities, and pydefect 0.10.1 for the correction", "known_error": "Seventeen donors' levels were 0.19 eV from measured ones on average, but the six deeper than 0.1 eV were 0.4 off and the worst 1.7."}, "notes": ["Charges from +1 to −1 were calculated, in a supercell of 64 atoms whose images lie 10.8 Å apart. There, at one mean-value k-point, away from Γ, VASP relaxed twelve defect structures with PBEsol, and then, with r²SCAN, the best at each charge that the defect held. A relaxation stops, often at its first step in the second functional, once it is predicted to gain under 4 meV more in the first or 8 meV in the second, and that gain is counted. One that runs out of steps may have up to 50 meV left. The size correction (after Kumagai and Oba) uses a static permittivity of 34 to 53 by axis. Of two sites it is on the one that is lowest at a charge of +1, by 0.03 eV in PBEsol. Its other charges were started only there, and on another site its levels may differ.", "VASP then ran DD-RSH-CAM on three of the defect's structures and on the perfect cell, with the atoms held. Those are the states that were stable in r²SCAN or might become so, and the hybrid hasn't tested any other charge. The valence-band top is the perfect cell's highest level, moved by r²SCAN's step from its k-point to the true top, and the gap of 0.6 eV is DD-RSH-CAM's by our DFT code. DD-RSH-CAM's share of exact exchange falls from 100% at short range to 5% at long range, which is the inverse of the crystal's electronic permittivity, and is half way between at 0.4 Å. Where a band edge is made of d levels whose shell isn't full, DD-RSH-CAM's gap can be far too wide: by 1 to 3 eV in the monoxides from MnO to NiO (Liu et al., 2020, J. Phys.: Condens. Matter 32, 015502). In our tests it is 0.7 eV too wide in TiO₂, whose shell is empty, and in LiCoO₂, whose cobalt has no moment, it is 6.5 eV where HSE06 gives 4.2.", "Only the nearest neighbours are listed, so longer bonds may be left out.", "The remaining notes are on the crystal's structure and ground state.", "r²SCAN puts the magnetic metals Cr, Fe and Co too low in energy beside many of their compounds, so one that has been made can seem unstable, most of all where that element is among its competing phases.", "In an intermetallic compound, boride, carbide or silicide of a transition metal, the gap in r²SCAN can be too wide as well as too narrow."], "caution": "Some of these results are doubtful; see the notes after them.", "values": {"host_band_gap_eV": 0.65}, "structure": {"cell": {"a": 6.239, "c": 6.265}, "sites": [["Fe", "4f", 0.1544, 0.1544, 0], ["Al", "4c", 0, 0.5, 0], ["Al", "8j", 0.344, 0.344, 0.2628]], "relaxed_in": "r²SCAN", "starting_structure": "a calculated one from the Alexandria database"}, "ground_state": {"method": "r²SCAN", "program": "our DFT code", "energy_above_hull_meV_per_atom": 19, "magnetic_order": "none"}, "notes_on_the_results": {"notes": ["A charge of −1 isn't counted, since its last carriers may belong to the host, and stay near the defect only in so small a cell. But it may be a real state of the defect.", "As the Fermi level rises through the gap, the defect's charge seems to go from +1 to −1. (+1/−1) isn't settled, and came out 0.50 eV above the valence-band top and 0.14 eV below the conduction-band bottom. It takes more than one electron at once (negative U), and there the charge 0 lies 0.13 eV higher by a hydrogen-like estimate.", "Counting from the valence-band top, the study from r²SCAN's energies, in HSE06's gap of 0.7 eV, has (+1/0) shallow, under 0.01 eV from the conduction-band bottom by a hydrogen-like model.", "At a charge of +1, it has 3 Fe at 2.30 to 2.39 Å and 3 Al at 2.75 to 2.80 Å, where Al had 3 Fe at 2.35 to 2.44 Å and 3 Al at 2.75 to 2.79 Å. At a charge of −1, it has 3 Fe at 2.35 to 2.46 Å and 3 Al at 2.59 to 2.85 Å, where Al had 3 Fe at 2.35 to 2.44 Å and 3 Al at 2.75 to 2.79 Å.", "In DD-RSH-CAM some of the charge is in a band at a charge of 0, so that state is left out.", "At a charge of −1 the extra electrons spread widely from each of the search's usual starting structures that settled in PBEsol, whose conduction band lies too low. A DX centre isn't ruled out.", "These further numbers aren't settled. A state at a charge of 0 isn't counted, since some of the charge is in a band. If it is counted, then by DD-RSH-CAM's own states, at +1, 0 and −1, the charge is 0 throughout the gap. The energy of so spread an electron depends on the cell. At its one k-point, the perfect crystal's lowest empty level lies 0.33 eV above the conduction-band bottom, and the electron gains up to 0.10 eV by exchange with itself."]}, "run_times": {"this_property": ["Our DFT code, r²SCAN DFPT permittivity and Born charges with their ground state (16 atoms, 5×5×5 k-mesh, further k-points of its own for the field's response): 20 s on 16 vCPUs (AMD EPYC).", "Our DFT code, RPA@r²SCAN dielectric matrix at one q-point with its ground state (16 atoms, 2 k-points, 1,017 empty bands, 150 eV screening cutoff): 24 s on 16 vCPUs (Intel Xeon).", "Our DFT code, DD-RSH-CAM single point (16 atoms, 54 k-points): 52 s on 16 vCPUs (Intel Xeon).", "Our DFT code, DD-RSH-CAM's screened stand-in single point with band energies (16 atoms, 54 k-points, bands at 3 k-points): 47 s on 16 vCPUs (AMD EPYC).", "Our DFT code, r²SCAN single point (16 atoms, 36 k-points): 6 s on 4 vCPUs (Intel Xeon Platinum 8488C).", "Our DFT code, HSE06 single point with band energies (16 atoms, 54 k-points, bands at 3 k-points): 60 s on 16 vCPUs (Intel Xeon).", "Our DFT code, r²SCAN single point with band energies (16 atoms, 5×5×5 k-mesh, bands at 4 k-points): 8 s on 4 vCPUs (Intel Xeon 6975P-C).", "Our DFT code, r²SCAN DFPT Γ-point phonons, permittivity and Born charges with their ground state (16 atoms, 5×5×5 k-mesh, further k-points of its own for the field's response): 42 s on 16 vCPUs (AMD EPYC).", "pydefect, finite-size charge corrections, 13 runs: 2 to 4 s each on 4 vCPUs, summing to 34 s.", "Its runs, timed or not, include those on the perfect crystal, and the semilocal search for the defect's structures."]}}